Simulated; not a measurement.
{"formula": "ZrSnS3", "space_group": "P2_1/m", "property": "refractive index and optical absorption", "method": {"name": "r²SCAN+rVV10 by independent particles, moved to HSE06's gap, without excitons, local fields, phonons or spin–orbit coupling", "program": "dft", "known_error": "In our tests on 54 crystals with direct gaps over 1.2 eV, it missed the refractive index measured below the gap by 3% on average, while Abbe numbers were about a quarter too high, and absorption near the edge was often only half the measured."}, "notes": ["Local fields would lower the index and the absorption most for light polarised perpendicular to its layers. In our tests on four layered semiconductors, that index less the one within the layers was 0.2 to 0.6 too high, so a large birefringence may be half the real one, and a small one many times too small or of the wrong sign.", "Coordinates of k are in the reciprocal axes of the conventional cell."], "caution": "The crystal's structure or ground state is in some doubt; see the notes after the results.", "structure": {"cell": {"a": 7.215, "b": 3.723, "c": 8.948, "beta": 92.67}, "sites": [["Zr", "2e", 0.0651, 0.25, 0.1909], ["Sn", "2e", 0.4548, 0.25, 0.8016], ["S", "2e", 0.0917, 0.25, 0.6732], ["S", "2e", 0.3743, 0.25, 0.3418], ["S", "2e", 0.7973, 0.25, 0.9804]], "relaxed_in": "r²SCAN+rVV10", "starting_structure": "a calculated one from the Alexandria database"}, "values": {"refractive_index_at_long_wavelengths": 3.24, "electronic_permittivity": 10.6, "refractive_index_at_589_nm": 3.96, "refractive_index_at_589_nm_by_polarisation": {"at 4° from c": 2.95, "along b": 3.7, "nearly perpendicular to the bc plane": 5.22}, "birefringence_at_long_wavelengths": 0.806, "birefringence_at_589_nm": 2.276, "abbe_number": null, "onset_of_direct_absorption_at_1_per_μm_eV": 0.84, "onset_above_band_gap_eV": 0.25, "onset_of_direct_absorption_at_10_per_μm_eV": 1.9, "direct_absorption_at_589_nm_per_μm": 23, "efficiency_of_an_ideal_solar_cell_0.5_μm_thick_by_direct_absorption_percent": 13.7}, "ground_state": {"method": "r²SCAN+rVV10", "program": "dft", "energy_above_hull_meV_per_atom": 80, "magnetic_order": "none"}, "notes_on_the_results": {"notes": ["Every transition is moved up by 0.28 eV, which makes the least direct gap 0.81 eV, as in HSE06. The band gap in HSE06 is 0.59 eV, and without phonons nothing is absorbed between the two.", "The transition across r²SCAN+rVV10's least direct gap, at a point near k = (0.5, 0.03, 0), is weak: its Kane energy 2|p|²/m is 0.04 eV, as a mean over polarisations. The first transition at that point whose mean Kane energy is 1 eV or more lies 1.33 eV higher.", "Some polarisation reaches 1 per μm at 0.82 eV, and at 1.48 eV all of them do, a spread of 0.66 eV. The first polarisation lies at 5° from a and the last at 38° from c, 59° apart. In between, the strongest absorption falls back to 1.7 per μm, at 1.16 eV.", "Up to 8 eV, the mean ε₂, smoothed by 0.1 eV, has peaks of 10 at 2.2 eV, 8.2 at 3.6 eV, 10 at 4.8 eV and 12 at 6.1 eV.", "Light of 589 nm lies above the direct gap, so the index there is the real part of a complex one, which we haven't tested and which can change fast with the wavelength. The mean index doesn't rise from 656 nm to 486, where it is 4.22 and 3.41, so it has no Abbe number.", "The mean indices, the absorption, its onsets and the efficiency are from n and k averaged over the three principal polarisations, whose permittivities are the eigenvalues of the complex tensor. The electronic permittivity is the mean of those eigenvalues in the static limit, and so needn't be the mean index squared. At 589 nm the three polarisations have indices of 2.95, 3.70 and 5.22, and coefficients 4πk/λ of 7.1, 18 and 44 per μm. The onsets that are given for single polarisations are for linear ones, which needn't be these. Where the polarisations differ much, a real film or powder can be far from their mean, depending on its grains' size and orientation.", "Sunlight (AM1.5G) offers 62.9 mA/cm² above the band gap of 0.59 eV, of which a film 500 nm thick on a mirror, with no reflection at its front, absorbs 47.7 by direct transitions. With only the radiative loss of a perfect absorber with that gap, a film's efficiency would be 13.7%.", "The onsets share the error of HSE06's gap. In our tests on 27 semiconductors to which it gave under 1 eV, HSE06 missed the measured gap by 0.2 eV on average.", "The remaining notes are on the crystal's structure and ground state.", "The crystal lies 80 meV per atom above another structure of this formula, a measured one (COD 2001131) in space group Pnma.", "In r²SCAN+rVV10, a gap as narrow as this crystal's is often half the real one, or less."]}, "run_times": {"this_property": ["HSE06 single point with band energies, 2 runs (10 atoms, 72 k-points): 22 s (bands at 5 k-points) and 24 s (bands at 6 k-points) on 16 vCPUs (AMD EPYC).", "r²SCAN+rVV10 single point with independent-particle optics (10 atoms, 140 k-points, 70-point k-mesh for the optics, 99 bands, k·p interpolation between the k-points): 40 s on 4 vCPUs (AMD EPYC).", "r²SCAN+rVV10 single point with independent-particle optics (10 atoms, 140 k-points, 1 k-point for the optics, 26 empty bands): 28 s on 4 vCPUs (AMD EPYC).", "Together these used 17 vCPU-minutes."]}}